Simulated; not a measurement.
{"series": "adsorption of a growth species, as the crystal changes (reaction: AlCH₃(g) → AlCH₃*; face: (0001)-2×2 with metal adatoms; cover: none)", "what_changes": "the crystal", "about": "These values are gathered from the members' own records, and the series may have further members that aren't given here. A pair of members is compared in the methods that have both. The methods disagree on it if two put it in opposite orders, each by more than any stated margin, and it's otherwise too close to tell if one is within that margin. Signs are counted likewise. A percentage is null where the mean size is within the margin. Agreement between methods doesn't show that they're right.", "quantities": [{"quantity": "the adsorption energy, in eV", "methods_and_checks": ["Plane-wave PAW DFT on slabs in the DFT code, with no zero-point terms. A learned potential proposed the structures, r²SCAN+rVV10 converged them, and any other method is a single point on those. This sort of step hasn't been checked against measurements. Where 17 of our saddles' energies from the gas were set against experiments, mostly for small molecules on silicon and metals, r²SCAN+rVV10 was off by 0.38 eV on average (70% of their mean size), and too low in 16. On the same structures the error was 0.30 eV (55%) in rev-vdW-DF2, 0.28 eV (51%) in RPBE. RPBE has no dispersion term, so can put a state that dispersion binds, as it does a large adsorbed molecule, far too high. The methods' agreement is therefore also counted without it."], "members": [{"member": "AlN", "r²SCAN+rVV10": -3.08, "HSE06-D3(BJ)": -3.21, "rev-vdW-DF2": -2.75, "RPBE": -2.43}, {"member": "GaN", "r²SCAN+rVV10": -3.15, "HSE06-D3(BJ)": -3.17, "rev-vdW-DF2": -2.73, "RPBE": -2.34}, {"member": "InN", "note": "On a finer k-mesh, r²SCAN+rVV10 gives -2.93 eV. The program warned of one of its states in HSE06-D3(BJ).", "r²SCAN+rVV10": -3.01, "HSE06-D3(BJ)": -3.02, "rev-vdW-DF2": -2.75, "RPBE": -2.42}], "agreement": {"margin": 0.03, "all methods but RPBE": {"on_each_member's_sign": {"agree": 3, "disagree": 0}, "on_each_pair's_order": {"agree": 0, "disagree": 1, "too_close_to_tell": 2}}, "all methods": {"on_each_member's_sign": {"agree": 3, "disagree": 0}, "on_each_pair's_order": {"agree": 0, "disagree": 2, "too_close_to_tell": 1}}, "HSE06-D3(BJ) against r²SCAN+rVV10": {"on_each_member's_sign": {"agree": 3, "disagree": 0}, "on_each_pair's_order": {"agree": 2, "disagree": 1}, "mean_difference": -0.0533, "mean_absolute_difference_as_percent_of_the_mean_size": 1.7, "mean_absolute_difference_in_changes_between_members_as_percent_of_their_mean_size": 85.7}, "rev-vdW-DF2 against r²SCAN+rVV10": {"on_each_member's_sign": {"agree": 3, "disagree": 0}, "on_each_pair's_order": {"agree": 0, "disagree": 0, "too_close_to_tell": 3}, "mean_difference": 0.337, "mean_absolute_difference_as_percent_of_the_mean_size": 10.9, "mean_absolute_difference_in_changes_between_members_as_percent_of_their_mean_size": 114.3}, "RPBE against r²SCAN+rVV10": {"on_each_member's_sign": {"agree": 3, "disagree": 0}, "on_each_pair's_order": {"agree": 0, "disagree": 2, "too_close_to_tell": 1}, "mean_difference": 0.683, "mean_absolute_difference_as_percent_of_the_mean_size": 22.2, "mean_absolute_difference_in_changes_between_members_as_percent_of_their_mean_size": 157.1}}}]}